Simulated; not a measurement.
{"formula": "Zn3SnS2F6", "space_group": "P-3m1", "property": "spin–orbit splittings at the band edges", "method": {"name": "r²SCAN with spin–orbit coupling", "program": "dft", "known_error": "In our tests on 11 semiconductors with no atom heavier than tellurium, r²SCAN's split-off energies were typically 5% under the measured ones (in Carrier and Wei, arXiv:cond-mat/0403409), while its gaps are usually too narrow, and its spin splittings have had only one test against measurement (Sakano et al., arXiv:1205.3005)."}, "notes": ["The bands, and so the gap, were made self-consistent with spin–orbit coupling, with no atom moved.", "The crystal has an inversion, which with time reversal keeps every level twofold, so no band's spins are split.", "Coordinates of k are in the reciprocal axes of the conventional cell.", "The remaining notes are on the crystal's structure and ground state.", "The gap of a halide in r²SCAN is typically 25 to 35% too narrow, by our tests."], "structure": {"cell": {"a": 6.618, "c": 4.778}, "sites": [["Zn", "3e", 0.5, 0, 0], ["Sn", "1b", 0, 0, 0.5], ["S", "2d", "1/3", "2/3", 0.2345], ["F", "6i", 0.1413, 0.8587, 0.741]], "relaxed_in": "r²SCAN", "starting_structure": "a calculated one from the Alexandria database"}, "values": {"r²SCAN_gap_without_the_coupling_eV": 3.72, "r²SCAN_gap_with_the_coupling_eV": 3.73, "valence_top_at": "near k = (0.25, 0.25, 0)", "conduction_bottom_at": "Γ", "valence_spin_splitting_meV": 0, "valence_spin_splitting_coefficient_α_eV_Å": 0, "conduction_spin_splitting_meV": 0, "conduction_spin_splitting_coefficient_α_eV_Å": 0}, "ground_state": {"method": "r²SCAN", "program": "dft", "energy_above_hull_meV_per_atom": 75, "magnetic_order": "none"}, "notes_on_the_results": {"notes": ["Without the coupling, neither edge is a threefold level that lies clear of the other bands, so no split-off energy is given."]}, "run_times": {"this_property": ["r²SCAN+SOC single point with band energies (12 atoms, 60 k-points, with a search for the band edges over many further k-points): 8 s on 16 vCPUs (AMD EPYC)."]}}